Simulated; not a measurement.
{"subject": "Diffusion of one Na adatom on Ru(10-10)", "series": ["Adatoms on Ru(10-10), in which the adatom changes", "Na adatoms on metals' hcp (10-10) faces, in which the substrate's metal changes"], "substrate": "The cell has Ru₆₄ and one adatom, in 10.76 × 8.49 Å at 90°, and is 23.3 Å high. It was cut from the hcp crystal (a = 2.691 Å in PBEsol, and r²SCAN+rVV10's c/a of 1.577), with close-packed rows along x, and its lowest 24 atoms are held. The clean slab was relaxed in each semilocal method, also from one random shake, which found nothing lower by over 0.02 eV. No other reconstruction was tried, whatever the real face does.", "method": {"PBEsol": "Plane-wave PAW in the DFT code, with a cutoff of 420 eV (the middle of a smooth one), 3 × 4 k-points shifted off Γ, Gaussian smearing of 0.15 eV extrapolated to zero, and a dipole correction. Sites and saddles were run without spin, unless a test of each found a lower magnetic state. Each site and saddle is converged to 0.03 eV/Å on DFT's own forces, and each saddle's DFT curvature along its path is negative or nearly zero, unless a doubt says otherwise. Forces had an SCF tolerance of 1e-6 eV an atom, which is looser than the default. Each energy had the default, and the program's search for lower electronic states. In a magnetic slab that search keeps the order of the slab's moments.", "r²SCAN+rVV10": "Converged in the same way at its own lattice constant (+0.2%), with a cutoff of 450 eV. PBEsol's points didn't give its barriers, so it had a search of its own, from those paths.", "RPBE": "Converged in the same way at its own lattice constant (+1.6%), with a cutoff of 420 eV. Its points began at PBEsol's, and it had no search of its own for other sites or paths.", "search": "The learned potential PET-MAD-S v1.6.0, corrected to this case's 29 PBEsol points, proposed the structures. From 10 unlike places it found 3 sites and traced 6 paths between sites, and 6 exchanges with one surface atom, of which DFT followed the lowest if it came within about 0.6 eV of the hops. Every energy here is DFT's, but which sites a saddle joins, and the stability of each point in other directions, rest on that corrected potential. An exchange that DFT didn't follow can still end far below the adatom's lowest site.", "left_out": "The energies have no zero-point or thermal part, and no spin–orbit coupling. The cell is neutral, and the surface has no defects but those named."}, "known_errors": ["Against 87 measured barriers on flat faces, mostly of metals, r²SCAN+rVV10's median error is 26% (0.08 eV), more often too high than too low, which misses our mark of 20%. Between cases that share an adatom or a substrate and differ by over 0.1 eV, it has the right order in 169 of 186 pairs, with a mean error of 47% of the mean difference. The measurements have errors too, and those of different laboratories sometimes differ severalfold. On the 67 that all three have, the median errors are 25% in r²SCAN+rVV10, 26% in PBEsol and 19% in RPBE.", "Against 26 measured adsorption energies of metal atoms, nearly all on metals, r²SCAN+rVV10's median error is 26% (0.53 eV; always guessing the measured median gives 15%), and it binds too strongly in 21. That misses our mark of 10%.", "A harder search from other starts, begun on another potential, was made for 24 random cases of this sort. It changed none of 31 barriers by over 0.03 eV, and 2 more had a value in only one of the searches. Rearranged structures are only met by chance, and it met one over 0.1 eV below the usual search's lowest in 1 of those cases. In one its lowest site was 1.6 eV (20%) higher.", "In 15 random cases on flat metals, two more layers with a finer k-mesh and more vacuum changed barriers by a mean of 0.01 eV (2% of their mean size) and at most 0.03 eV, and adsorption energies by a mean of 0.04 eV (1% or less of their mean size) and at most 0.14 eV. In 1 case the larger cell gave no barrier. In one more the two cells' lowest sites were unlike structures, 2.8 eV apart.", "In 11 random cases on flat metals, a wider cell changed barriers by a mean of 0.01 eV (3% of their mean size) and at most 0.07 eV, and adsorption energies by a mean of 0.04 eV (1% of their mean size) and at most 0.11 eV. In one more the two cells' lowest sites were unlike structures, 1.1 eV apart."], "meanings": "An adsorption energy is from the clean slab and the free atom, and is negative where the atom binds. A barrier for hopping is the highest saddle on the lowest route that was found from the adatom's lowest site to a copy of it, less that site's energy. A structure counts as rearranged, and not as a site, if an atom of the slab has left its place, or if the adatom lies over 2 Å below where it would touch the slab from above (by covalent radii).", "doubts": ["Some of these results are doubtful; see the notes after them."], "energies_eV": {"barrier for hopping, in the easiest direction": {"PBEsol": 0.007, "r²SCAN+rVV10": 0.004, "RPBE": 0.006}, "barrier for hopping, in any other direction": {"r²SCAN+rVV10": 0.379}, "adsorption energy": {"PBEsol": -2.474, "r²SCAN+rVV10": -2.575, "RPBE": -2.076}}, "not_found": ["PBEsol has no barrier for hopping in any other direction, as it didn't converge on a saddle at the top of the path."], "agreement_between_methods": ["The barrier for hopping spans 0.003 eV among these 3 methods.", "The adsorption energy spans 0.499 eV among these 3 methods, or 21% of their mean size.", "They agree on the sign of each energy that more than one of them gives."], "rates_per_second": {"about": "At 25, 100, 250 and 400 °C, for crossing one copy of that saddle from the site that its barrier counts from, by transition-state theory with no tunnelling or recrossing. The prefactors haven't been checked against measurements, and an error of 0.1 eV in a barrier changes a rate 49-fold at 25 °C and 5.6-fold at 400 °C.", "hopping, in the easiest direction": {"prefactor": "6.2e12, 7.8e12, 1.1e13, 1.4e13 (assumed to be kT/h, so these rates may be tenfold off or more)", "note": "The barrier is under 3 kT from 25 °C in PBEsol, r²SCAN+rVV10 and RPBE. The motion is then no longer by separate hops, and the rate is only a scale.", "PBEsol": "4.7e12, 6.3e12, 9.3e12, 1.2e13", "r²SCAN+rVV10": "5.3e12, 6.9e12, 1.0e13, 1.3e13", "RPBE": "4.9e12, 6.5e12, 9.5e12, 1.3e13", "fastest_over_slowest": "1.1, 1.1, 1.1, 1.1"}, "hopping, in any other direction": {"prefactor": "6.2e12, 7.8e12, 1.1e13, 1.4e13 (assumed to be kT/h, so these rates may be tenfold off or more)", "r²SCAN+rVV10": "2.4e6, 5.9e7, 2.4e9, 2.0e10"}}, "routes_in_PBEsol": {"barrier for hopping, in the easiest direction": "The route runs along the close-packed rows. On the corrected potential the route has 4 moves, of 0.5, 0.8, 1.0 and 0.4 Å, and advances by (-2.7, 0.0) Å."}, "sites_and_saddles_in_PBEsol": {"lowest site": {"place": "a long bridge, in the trough", "nearest_neighbours_A": "2 Ru at 3.06, 1 Ru at 3.07, 1 Ru at 3.18", "height_over_the_clean_slab's_outermost_atom_A": 2.16, "most_displaced_atom_of_the_slab": "Ru, by 0.03 Å", "adatom's_Bader_charge_e": 0.8, "adatom's_Hirshfeld_moment_muB": 0.0, "change_in_the_work_function_eV": -1.18, "atoms_around_the_adatom_A": "Na 0.00 0.00 0.00; Ru -0.14 2.15 -2.17; Ru -0.14 -2.15 -2.17; Ru 1.20 0.00 -2.82; Ru -1.49 0.00 -2.81; Ru 2.54 2.12 -2.15; Ru 2.54 -2.12 -2.15; Ru -2.83 2.12 -2.16; Ru -2.83 -2.12 -2.16"}, "saddle of the hop in the easiest direction": {"energy_over_the_lowest_site_eV": 0.007, "place": "a hollow of the trough", "nearest_neighbours_A": "1 Ru at 2.86, 2 Ru at 3.30, 2 Ru at 3.36", "height_over_the_clean_slab's_outermost_atom_A": 2.18, "most_displaced_atom_of_the_slab": "Ru, by 0.03 Å", "adatom's_Bader_charge_e": 0.81, "adatom's_Hirshfeld_moment_muB": 0.0, "change_in_the_work_function_eV": -1.19, "adatom's_rough_share_of_the_motion_along_the_path": 1.0, "atoms_around_the_adatom_A": "Na 0.00 0.00 0.00; Ru -0.08 0.00 -2.86; Ru 1.26 -2.13 -2.18; Ru 1.26 2.14 -2.18; Ru -1.41 -2.13 -2.18; Ru -1.41 2.13 -2.18; Ru 2.61 0.00 -2.82; Ru -2.77 0.00 -2.83"}, "other site 1": {"energy_over_the_lowest_site_eV": 0.004, "place": "0.7 Å from a hollow of the trough", "nearest_neighbours_A": "1 Ru at 2.92, 2 Ru at 3.13, 1 Ru at 3.47", "height_over_the_clean_slab's_outermost_atom_A": 2.17, "most_displaced_atom_of_the_slab": "Ru, by 0.02 Å", "adatom's_Bader_charge_e": 0.81, "adatom's_Hirshfeld_moment_muB": 0.0, "change_in_the_work_function_eV": -1.19, "atoms_around_the_adatom_A": "Na 0.00 0.00 0.00; Ru -0.66 0.00 -2.85; Ru 0.69 -2.14 -2.18; Ru 0.69 2.15 -2.18; Ru 2.03 0.00 -2.81; Ru -1.99 -2.12 -2.16; Ru -1.99 2.12 -2.17"}}, "in_the_other_searches": {"r²SCAN+rVV10": {"lowest site": {"place": "a hollow of the trough", "nearest_neighbours_A": "1 Ru at 2.89, 2 Ru at 3.33, 2 Ru at 3.34", "size_of_the_adatom's_moment_muB": 0.0}, "saddle of the easiest hop": {"place": "a long bridge, in the trough", "nearest_neighbours_A": "2 Ru at 3.07, 1 Ru at 3.15, 1 Ru at 3.17", "size_of_the_adatom's_moment_muB": 0.03}}}, "clean_surface": {"work_function_eV": {"PBEsol": 4.86, "r²SCAN+rVV10": 4.87, "RPBE": 4.57}, "top_layer's_d_band_centre_from_the_Fermi_level_eV": {"PBEsol": {"Ru": -1.56}}, "largest_Hirshfeld_moment_of_an_atom_muB": {"PBEsol": 0.0, "r²SCAN+rVV10": 0.99, "RPBE": 0.15}}, "free_atom": {"moment_muB": {"PBEsol": 1.0, "r²SCAN+rVV10": 1.0, "RPBE": 1.0}}, "notes_on_the_results": {"doubts": ["A barrier this small isn't resolved, and says only that the surface is flat to within about 0.01 eV.", "For the saddle of the hop in the easiest direction, other site 1 and clean slab, the program warned in RPBE that it couldn't confirm the electronic state as the lowest.", "The clean slab is magnetic in r²SCAN+rVV10 (up to 0.99 μB on an atom) and RPBE (up to 0.15 μB on an atom), but not in PBEsol. That magnetism may be an error of the functional, which its values then carry."]}, "run_times": ["r²SCAN+rVV10 relaxation of a bulk metal in the DFT code (2 atoms): 12 s on 8 vCPUs (AMD EPYC).", "r²SCAN+rVV10 relaxation of a clean slab (64 atoms): 2,455 s on 16 vCPUs (AMD EPYC).", "PBEsol relaxation of a bulk metal in the DFT code (2 atoms): 8 s on 8 vCPUs (AMD EPYC).", "PBEsol relaxation of a clean slab, 2 runs (64 atoms): 76 to 280 s each on 16 vCPUs (AMD EPYC).", "search for sites and paths on the learned potential PET-MAD-S v1.6.0 (65 atoms): 310 s on 8 vCPUs (AMD EPYC).", "PBEsol single points that steer the search in the DFT code, 2 runs (65 atoms): 19 to 28 s each on one H100.", "search for sites and paths on the learned potential PET-MAD-S v1.6.0, corrected to the DFT points so far, 8 runs (65 atoms): 255 to 701 s each on 8 vCPUs (AMD EPYC, Intel Xeon).", "PBEsol points that settle a minimum, and its search for lower states, in the DFT code, 3 runs (65 atoms): 31 to 46 s each on one H100.", "PBEsol points that settle a saddle, and its search for lower states, in the DFT code, 4 runs (65 atoms): 40 to 68 s each on one H100.", "PBEsol single point of a clean slab, with the search for lower states, in the DFT code (64 atoms): 304 s on 16 vCPUs (AMD EPYC).", "PBEsol states of a free atom in the DFT code (1 atoms): 9 s on 8 vCPUs (AMD EPYC).", "PBEsol single points for the adatom's vibrations in the DFT code, 2 runs (65 atoms): 22 to 32 s each on one H100.", "r²SCAN+rVV10 single point of a clean slab, with the search for lower states, in the DFT code (64 atoms): 448 s on 16 vCPUs (AMD EPYC).", "r²SCAN+rVV10 states of a free atom in the DFT code (1 atoms): 26 s on 8 vCPUs (AMD EPYC).", "r²SCAN+rVV10 points that settle a saddle, and its search for lower states, in the DFT code, 5 runs (65 atoms): 49 to 68 s each on one H100.", "r²SCAN+rVV10 points that settle a minimum, and its search for lower states, in the DFT code, 5 runs (65 atoms): 34 to 63 s each on one H100.", "r²SCAN+rVV10 single points that steer the search in the DFT code, 3 runs (65 atoms): 18 to 25 s each on one H100.", "RPBE relaxation of a bulk metal in the DFT code (2 atoms): 8 s on 8 vCPUs (AMD EPYC).", "RPBE relaxation of a clean slab, 2 runs (64 atoms): 275 to 700 s each on 16 vCPUs (AMD EPYC).", "RPBE single point of a clean slab, with the search for lower states, in the DFT code (64 atoms): 971 s on 16 vCPUs (AMD EPYC).", "RPBE states of a free atom in the DFT code (1 atoms): 10 s on 8 vCPUs (AMD EPYC).", "RPBE points that settle a saddle, and its search for lower states, in the DFT code, 2 runs (65 atoms): 51 to 63 s each on one H100.", "RPBE points that settle a minimum, and its search for lower states, in the DFT code, 3 runs (65 atoms): 41 to 74 s each on one H100."]}